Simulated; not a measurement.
{"formula": "SiC", "crystal": "4H-SiC", "space_group": "P6_3mc", "property": "how much a point defect lowers the lattice thermal conductivity", "of": {"defect": "Cd on Si's site", "site": "2b (0.3333, 0.6667, 0.25)", "charge": 1, "unpaired_electrons": 3, "guest's_distance_from_that_site_in_r²SCAN_Å": 0.0, "masses_amu": {"Cd": 112.4, "Si": 28.1}, "1e20_per_cm3_as_percent_of_the_atoms": 0.1}, "series": ["Defects on Si's site in 4H-SiC, at a charge of +1, as scatterers of heat", "Cd on Si's site in 4H-SiC, at each charge, as a scatterer of heat", "Cd on Si's site in different crystals, at a charge of +1, as a scatterer of heat"], "method": {"programs": "VASP 6.6.1 for the forces, phono3py 4.13 for three-phonon scattering and the Boltzmann equation, FourPhonon 1.3 for four-phonon scattering, and our own scripts for the sum over the three lowest branches, isotope scattering (by Tamura's formula), relaxations, force constants and T-matrix", "steps": ["The defect's spin and starting structure were taken from a separate search of ours in VASP, among several structures.", "It was relaxed in r²SCAN in supercells of 72 and 256 sites, and from r²SCAN's structure in HSE06 and in PBEsol in 72, each at that method's own lattice constants, in a uniform background charge, with its spin held. Since one k-point can distort a defect in the small supercell, r²SCAN relaxed it there with 3 symmetric ones, and the force that one alone then leaves was taken out of the other two methods' relaxations. Its distances and stretching constants are given for the large supercell in r²SCAN, and for the small one in the other two. ", "In each of those, force constants were calculated for the guest and its first neighbours, and for any far-moved or spin-bearing atoms and their neighbours, by moves of ±0.02 Å, with symmetry used for equivalent atoms. In r²SCAN's small supercell that was done for the nearest 17 atoms, out to about the second neighbours, and every method takes the outer ones' part from there. HSE06 and PBEsol take the change from the small supercell to the large one from r²SCAN. Further out, to about 8 Å, the change in the force constants comes from the defect's strain and the pure crystal's third-order constants.", "Each phonon's rate of scattering is the T-matrix's, which holds to all orders for one defect in an endless crystal (after Mingo and others, 2010). It's averaged over the defect's orientations, multiplied by the concentration, and added to the phonon's other rates. A rate that is given for a frequency is a weighted mean over the phonons within about 12% of it, each scaled to it as the fourth power (or within about 20% and as the square, for the pure crystal's). So near a sharp resonance it can be far from the rate at that very frequency. Mass and bonds interfere, so their separate parts don't add up to the whole. A resonance here is a frequency at which one scattering channel's phase shift rises through an odd multiple of π/2, where that channel scatters as strongly as it can. It may be sharp or very broad, and is counted only if the shift goes on by at least 0.1π before it falls back. The shifts are found with the crystal's spectrum smoothed over about 0.2% of its highest frequency, so a resonance that needs a sharper feature of that spectrum, such as a flat band's edge, isn't counted. In 200 tests on coarser grids of frequencies and wavevectors, 96% gave the same result within 3%. In the others the lowest resonance moved by up to 60%, or was found on only one grid.", "The pure crystal was relaxed in each method, at 0 K and with no thermal expansion. HSE06's was relaxed in r²SCAN with the hybrid's change in the forces and stress added, as found in a supercell of 72 atoms.", "Its harmonic force constants come from moving each atom by ±0.02 Å, in r²SCAN in a supercell of 256 atoms. HSE06's and PBEsol's are those, plus the method's own difference from r²SCAN in 72 atoms. Each supercell has one k-point, away from Γ, and a cutoff of 420 eV. The dipoles' long-range part has VASP's Born charges in PBEsol, and the electronic permittivity in r²SCAN from our DFT code. It's multiplied by 1.02 in HSE06 and 0.92 in PBEsol, as fitted to their distant force constants.", "Its third- and fourth-order constants were fitted to the forces in small, randomly shaken supercells, in r²SCAN and in PBEsol. HSE06 has no fit of its own. It takes r²SCAN's, with the third order multiplied by 1.03, the ratio of the two methods' cubic forces in one shaken supercell.", "The conductivity is the lattice's alone, with three-phonon, four-phonon and natural isotope scattering, and is a mean over directions unless one is named. Relaxation times were summed over a mesh of 3,703 wavevectors, except in the three lowest branches, which our own script summed over 6,000 distinct ones that crowd towards Γ. There the three- and four-phonon rates are interpolated, with the three-phonon ones near Γ calculated on meshes two and four times as fine. For longer waves than were calculated, both are taken to fall as the square of the frequency. What the full solution of the Boltzmann equation adds to the relaxation times' result was taken from a mesh of 1,125 wavevectors, and the tunnelling between branches was added."], "known_error": "This method missed our pass mark against measurements at 300 K. For 11 impurities that give few free carriers, r²SCAN's added thermal resistivity is typically off by a factor of 1.6, either way, where the mark was 1.5. The worst three are off by 2.5 to 3, and the conductivity itself typically by 22%. Of 21 pairs of their samples that differ clearly, 15 are in the right order. A twelfth impurity gave no result. It's much worse for dopants that give free carriers. For five in Si, 3C-SiC and GaN, the measured added resistivity is typically four times r²SCAN's, and can be far more, probably because the carriers' own scattering is left out. So these values aren't those of a crystal with that many free carriers. The change in the force constants is cut off beyond the nearest atoms, in every method alike. Against r²SCAN's own forces for a frozen sound wave, on ten dopants, that put the bonds' part of the scattering off by about 10% in the middle of the acoustic band, and by a typical factor of 1.5 (2.7 at worst) at the lowest frequencies tested, either way. Against published calculations of 12 defects, r²SCAN's added resistivity is within 40% for nine. For three shallow dopants it's about two to four times smaller than theirs, which we haven't explained."}, "results": {"r²SCAN": {"mean_conductivity_at_300_K_without_free_carriers_W_per_m_K": {"pure": 412, "1e17 per cm³": 407, "1e18 per cm³": 380, "1e19 per cm³": 299, "1e20 per cm³": 145, "1e21 per cm³": 42.3}, "defects_per_cm3_that_lower_it_by": {"a tenth": 1.5e+18, "half": 4.2e+19}, "with_1e20_defects_per_cm3": {"fall_at_300_K_percent": 65, "added_thermal_resistivity_at_300_K_m_K_per_kW": 4.4, "conductivity_at_300_K_with_part_of_the_scattering_W_per_m_K": {"the change of mass alone": 163, "the change of the bonds alone": 214}, "other_conductivities_W_per_m_K": {"across c, at 300 K": {"pure": 438, "with_defects": 150}, "along c, at 300 K": {"pure": 361, "with_defects": 136}, "at 200 K": {"pure": 898, "with_defects": 210}, "at 400 K": {"pure": 260, "with_defects": 115}, "at 600 K": {"pure": 150, "with_defects": 83.0}, "with boundaries that limit free paths to 20 nm, at 300 K": {"pure": 32.1, "with_defects": 25.0}, "with boundaries that limit free paths to 100 nm, at 300 K": {"pure": 93.8, "with_defects": 52.8}, "with boundaries that limit free paths to 1000 nm, at 300 K": {"pure": 233, "with_defects": 84.3}}, "below_which_half_of_the_heat_is_carried_by_relaxation_times_at_300_K": {"frequency_THz": {"pure": 5.1}, "free_path_nm": {"pure": 700}}, "mean_scattering_rates_of_phonons_at_300_K_per_ns": {"2 THz": {"by_the_defects": 1.8, "by_their_mass_alone": 0.82, "by_their_bonds_alone": 0.33, "in_the_pure_crystal": 1.9}, "3 THz": {"by_the_defects": 39, "by_their_mass_alone": 6.2, "by_their_bonds_alone": 1.7, "in_the_pure_crystal": 6.6}, "4 THz": {"by_the_defects": 670, "by_their_mass_alone": 40, "by_their_bonds_alone": 6.1, "in_the_pure_crystal": 6.6}, "6 THz": {"by_the_defects": 56, "by_their_mass_alone": 360, "by_their_bonds_alone": 79, "in_the_pure_crystal": 22}, "8 THz": {"by_the_defects": 74, "by_their_mass_alone": 83, "by_their_bonds_alone": 130, "in_the_pure_crystal": 30}, "12 THz": {"by_the_defects": 100, "by_their_mass_alone": 64, "by_their_bonds_alone": 84, "in_the_pure_crystal": 100}}}, "lowest_resonance": {"frequency_THz": 3.8}, "the_guest's_neighbours": [{"to": "4 C", "distance_Å": 2.18, "stretching_constant_eV_per_Å2": 6.4}], "Si's_neighbours_in_the_pure_crystal": [{"to": "4 C", "distance_Å": 1.89, "stretching_constant_eV_per_Å2": 10.0}], "principal_stiffnesses_against_moving_that_atom_alone_eV_per_Å2": {"Cd": [12.1, 12.6, 12.6], "Si in the pure crystal": [25.7, 26.5, 26.5]}}, "HSE06": {"mean_conductivity_at_300_K_without_free_carriers_W_per_m_K": {"pure": 454, "1e17 per cm³": 448, "1e18 per cm³": 416, "1e19 per cm³": 322, "1e20 per cm³": 151, "1e21 per cm³": 43.3}, "defects_per_cm3_that_lower_it_by": {"a tenth": 1.4e+18, "half": 3.7e+19}, "with_1e20_defects_per_cm3": {"fall_at_300_K_percent": 67, "added_thermal_resistivity_at_300_K_m_K_per_kW": 4.4, "conductivity_at_300_K_with_part_of_the_scattering_W_per_m_K": {"the change of mass alone": 171, "the change of the bonds alone": 222}, "other_conductivities_W_per_m_K": {"across c, at 300 K": {"pure": 482, "with_defects": 156}, "along c, at 300 K": {"pure": 396, "with_defects": 141}, "at 200 K": {"pure": 973, "with_defects": 214}, "at 400 K": {"pure": 287, "with_defects": 120}, "at 600 K": {"pure": 165, "with_defects": 87.9}, "with boundaries that limit free paths to 20 nm, at 300 K": {"pure": 33.0, "with_defects": 25.5}, "with boundaries that limit free paths to 100 nm, at 300 K": {"pure": 98.2, "with_defects": 54.3}, "with boundaries that limit free paths to 1000 nm, at 300 K": {"pure": 251, "with_defects": 87.0}}, "below_which_half_of_the_heat_is_carried_by_relaxation_times_at_300_K": {"frequency_THz": {"pure": 5.1}, "free_path_nm": {"pure": 820}}, "mean_scattering_rates_of_phonons_at_300_K_per_ns": {"2 THz": {"by_the_defects": 1.9, "by_their_mass_alone": 0.82, "by_their_bonds_alone": 0.35, "in_the_pure_crystal": 1.8}, "3 THz": {"by_the_defects": 45, "by_their_mass_alone": 6.2, "by_their_bonds_alone": 1.9, "in_the_pure_crystal": 6.0}, "4 THz": {"by_the_defects": 600, "by_their_mass_alone": 40, "by_their_bonds_alone": 6.9, "in_the_pure_crystal": 5.9}, "6 THz": {"by_the_defects": 55, "by_their_mass_alone": 350, "by_their_bonds_alone": 100, "in_the_pure_crystal": 20}, "8 THz": {"by_the_defects": 77, "by_their_mass_alone": 82, "by_their_bonds_alone": 130, "in_the_pure_crystal": 30}, "12 THz": {"by_the_defects": 100, "by_their_mass_alone": 65, "by_their_bonds_alone": 85, "in_the_pure_crystal": 91}}}, "lowest_resonance": {"frequency_THz": 3.7}, "the_guest's_neighbours": [{"to": "3 C", "distance_Å": 2.16, "stretching_constant_eV_per_Å2": 7.2}, {"to": "1 C", "distance_Å": 2.18, "stretching_constant_eV_per_Å2": 6.4}], "Si's_neighbours_in_the_pure_crystal": [{"to": "4 C", "distance_Å": 1.88, "stretching_constant_eV_per_Å2": 10.5}], "principal_stiffnesses_against_moving_that_atom_alone_eV_per_Å2": {"Cd": [12.2, 12.9, 13.1], "Si in the pure crystal": [26.4, 27.1, 27.1]}}, "PBEsol": {"mean_conductivity_at_300_K_without_free_carriers_W_per_m_K": {"pure": 415, "1e17 per cm³": 409, "1e18 per cm³": 378, "1e19 per cm³": 290, "1e20 per cm³": 139, "1e21 per cm³": 40.9}, "defects_per_cm3_that_lower_it_by": {"a tenth": 1.2e+18, "half": 3.7e+19}, "with_1e20_defects_per_cm3": {"fall_at_300_K_percent": 67, "added_thermal_resistivity_at_300_K_m_K_per_kW": 4.8, "conductivity_at_300_K_with_part_of_the_scattering_W_per_m_K": {"the change of mass alone": 157, "the change of the bonds alone": 212}, "other_conductivities_W_per_m_K": {"across c, at 300 K": {"pure": 440, "with_defects": 143}, "along c, at 300 K": {"pure": 363, "with_defects": 131}, "at 200 K": {"pure": 888, "with_defects": 198}, "at 400 K": {"pure": 262, "with_defects": 110}, "at 600 K": {"pure": 151, "with_defects": 79.4}, "with boundaries that limit free paths to 20 nm, at 300 K": {"pure": 31.6, "with_defects": 24.3}, "with boundaries that limit free paths to 100 nm, at 300 K": {"pure": 92.0, "with_defects": 50.7}, "with boundaries that limit free paths to 1000 nm, at 300 K": {"pure": 230, "with_defects": 80.3}}, "below_which_half_of_the_heat_is_carried_by_relaxation_times_at_300_K": {"frequency_THz": {"pure": 4.9}, "free_path_nm": {"pure": 850}}, "mean_scattering_rates_of_phonons_at_300_K_per_ns": {"2 THz": {"by_the_defects": 2.2, "by_their_mass_alone": 0.97, "by_their_bonds_alone": 0.38, "in_the_pure_crystal": 2.2}, "3 THz": {"by_the_defects": 54, "by_their_mass_alone": 7.7, "by_their_bonds_alone": 2.0, "in_the_pure_crystal": 6.0}, "4 THz": {"by_the_defects": 490, "by_their_mass_alone": 56, "by_their_bonds_alone": 6.8, "in_the_pure_crystal": 5.8}, "6 THz": {"by_the_defects": 56, "by_their_mass_alone": 270, "in_the_pure_crystal": 23}, "8 THz": {"by_the_defects": 87, "by_their_mass_alone": 72, "by_their_bonds_alone": 120, "in_the_pure_crystal": 35}, "12 THz": {"by_the_defects": 110, "by_their_mass_alone": 61, "by_their_bonds_alone": 85, "in_the_pure_crystal": 100}}}, "lowest_resonance": {"frequency_THz": 3.7}, "the_guest's_neighbours": [{"to": "3 C", "distance_Å": 2.15, "stretching_constant_eV_per_Å2": 7.1}, {"to": "1 C", "distance_Å": 2.16, "stretching_constant_eV_per_Å2": 6.6}], "Si's_neighbours_in_the_pure_crystal": [{"to": "4 C", "distance_Å": 1.89, "stretching_constant_eV_per_Å2": 10.1}], "principal_stiffnesses_against_moving_that_atom_alone_eV_per_Å2": {"Cd": [12.3, 12.6, 12.8], "Si in the pure crystal": [24.6, 25.3, 25.3]}}}, "structure": {"host": {"cell_in_Å": {"r²SCAN": {"a": 3.076, "c": 10.071}, "HSE06": {"a": 3.069, "c": 10.048}, "PBEsol": {"a": 3.079, "c": 10.08}}, "sites_in_r²SCAN": [["Si", "2a", 0.0, 0.0, 0.0], ["Si", "2b", 0.3333, 0.6667, 0.25], ["C", "2a", 0.0, 0.0, 0.1874], ["C", "2b", 0.3333, 0.6667, 0.4381]], "starting_structure": "a calculated one from the Alexandria database"}, "the_guest's_place_in_r²SCAN_as_fractions_of_the_cell": [0.334, 0.667, 0.25], "nearby_atoms_in_r²SCAN_in_Å_from_the_guest_with_x_along_a_and_y_in_the_plane_of_a_and_b": [["Cd", 0.0, 0.0, 0.0], ["C", -1.77, 1.02, -0.73], ["C", 1.77, 1.02, -0.73], ["C", 0.0, -2.05, -0.73], ["C", 0.0, 0.0, 2.18], ["Si", -1.56, 2.71, 0.0], ["Si", 1.56, -2.7, 0.0], ["Si", 3.12, -0.01, 0.01], ["Si", 1.56, 2.71, 0.01], ["Si", -3.12, -0.01, 0.01], ["Si", -1.57, -2.7, 0.01], ["Si", 0.0, -1.8, -2.58], ["Si", 0.0, -1.82, 2.56], ["Si", -1.56, 0.9, -2.57], ["Si", -1.57, 0.91, 2.56], ["Si", 1.56, 0.9, -2.57], ["Si", 1.57, 0.91, 2.56]]}, "notes": {"on all the methods": ["These values are for this defect alone, spread at random, with no clusters or precipitates. The higher concentrations may be far more than the crystal can dissolve.", "A charged defect comes with free carriers or with other defects that balance its charge, and their own scattering is left out, as is any heat that carriers conduct. For a shallow dopant, the free carriers can scatter more than the dopant does.", "The charge's pull on the ions is included only within the supercell. In 16 tests in r²SCAN, carrying it on to 11 Å by Coulomb's law typically raised the added resistivity by about 10% (from −4 to +21%), so it's probably a little low here, unless other charges screen that pull. The rates at the lowest frequencies typically rose by half, and at most nearly threefold, while some others fell. In 56 more tests it moved the lowest resonance by over 10% in about a tenth, and at most by a factor of two.", "Scattering by the defect's spin, or by its hopping between equivalent distortions, is left out.", "In r²SCAN the defect has less symmetry in the small supercell than in the large one. So where HSE06 and PBEsol split neighbours or stiffnesses that are alike in r²SCAN, that's probably their small supercell's doing.", "Spin–orbit coupling is left out.", "In r²SCAN, the added resistivity at 1e20 per cm³ changes by 4% without the finest mesh of wavevectors, by relaxation times, and by 4.3% if the second neighbours' own force constants come from the strain alone.", "In the small supercell, one k-point leaves a force of up to 0.22 eV/Å in r²SCAN on the structure that was relaxed with several. So the defect feels its periodic images strongly there, and the other methods' differences from r²SCAN are less sure.", "The pure crystal's own force constants and scattering rates were calculated once beforehand, in 392 core-hours, which the runs below leave out.", "VASP prints its BRMIX warning once in a charged cell's first, rough run, since that starts from neutral atoms' density. That one is harmless."], "on PBEsol": ["Its highest filled level lies only 0.34 eV below the lowest empty one of that spin. The force constants are sensitive to that gap, and phonons may also scatter by exciting the electrons, which is left out.", "Left free, it lost some of the symmetry of r²SCAN's structure in the small supercell, but gained under 1 meV by that. The single k-point lacks that symmetry too and is the likely cause, so it was relaxed again with the symmetry held, and that is the structure used. "]}, "run_times": ["r²SCAN relaxation in VASP, 2 runs (72 to 256 atoms): 439 to 6,755 s each on 32 vCPUs (AMD EPYC, Intel Xeon).", "r²SCAN relaxation in VASP (72 atoms): 139 s on 16 vCPUs (AMD EPYC).", "r²SCAN force constants in VASP, 2 runs (72 atoms): 2,263 to 3,369 s each on 16 vCPUs (AMD EPYC).", "the change in the force constants, and the supercell's stability, 4 runs: 1 to 2 s each on 4 vCPUs (AMD EPYC, Intel Xeon).", "r²SCAN force constants in VASP, 3 runs (256 atoms): 2,420 to 3,170 s each on 32 vCPUs (Intel Xeon).", "the T-matrix, and the Boltzmann equation in phono3py, 3 runs: 318 to 376 s each on 16 vCPUs (AMD EPYC).", "the scattering's phase shifts, for any resonances, 3 runs: 65 to 87 s each on 16 vCPUs (AMD EPYC).", "HSE06 relaxation in VASP (72 atoms): 689 s on 16 vCPUs (AMD EPYC).", "HSE06 single point, with the orbitals' phases, in VASP (72 atoms): 284 s on 16 vCPUs (Intel Xeon).", "HSE06 force constants in VASP, 2 runs (72 atoms): 1,227 to 1,829 s each on 16 vCPUs (AMD EPYC, Intel Xeon).", "PBEsol relaxation in VASP, 2 runs (72 atoms): 174 to 196 s each on 16 vCPUs (AMD EPYC, Intel Xeon).", "PBEsol force constants in VASP (72 atoms): 1,506 s on 16 vCPUs (AMD EPYC)."]}